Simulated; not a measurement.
{"formula": "Rb2Pb2O3", "space_group": "I2_13", "property": "refractive index and optical absorption", "method": {"name": "r²SCAN by independent particles, moved to HSE06's gap, without excitons, local fields, phonons or spin–orbit coupling", "program": "dft", "known_error": "In our tests on 54 crystals with direct gaps over 1.2 eV, it missed the refractive index measured below the gap by 3% on average, while Abbe numbers were about a quarter too high, and absorption near the edge was often only half the measured."}, "notes": ["The onsets share the error of HSE06's gap. In our tests on 56 compounds of Tl, Pb or Bi, HSE06 without spin–orbit coupling missed the measured gap by 0.5 eV on average, and was usually too wide.", "The remaining notes are on the crystal's structure and ground state.", "The gap in r²SCAN is typically 20 to 30% too narrow, by our tests.", "With spin–orbit coupling a gap in r²SCAN is usually too narrow, so it needn't be nearer the real one than the gap without."], "caution": "Some of these results are doubtful; see the notes after them.", "structure": {"cell": {"a": 8.766}, "sites": [["Rb", "8a", 0.0157, 0.0157, 0.0157], ["Pb", "8a", 0.2475, 0.2475, 0.2475], ["O", "12b", 0.2724, 0, 0.25]], "relaxed_in": "r²SCAN", "starting_structure": "a calculated one from the Materials Project"}, "values": {"refractive_index_at_long_wavelengths": 2.1, "electronic_permittivity": 4.43, "refractive_index_at_589_nm": 2.27, "abbe_number": null, "onset_of_direct_absorption_at_1_per_μm_eV": 2.59, "onset_above_band_gap_eV": 0.04, "onset_of_direct_absorption_at_10_per_μm_eV": 3.16, "direct_absorption_at_589_nm_per_μm": 0, "efficiency_of_an_ideal_solar_cell_0.5_μm_thick_by_direct_absorption_percent": 10.4}, "ground_state": {"method": "r²SCAN", "program": "dft", "energy_above_hull_meV_per_atom": 0, "magnetic_order": "none"}, "notes_on_the_results": {"notes": ["Every transition is moved up by 0.39 eV, which makes the least direct gap 2.58 eV, as in HSE06. The band gap in HSE06 is 2.55 eV, and without phonons nothing is absorbed between the two.", "The transition across r²SCAN's least direct gap, at H, is allowed: its Kane energy 2|p|²/m is 4.51 eV, as a mean over polarisations. That is summed over the 3 transitions within about 0.03 eV of the lowest.", "Up to 10 eV, the mean ε₂, smoothed by 0.1 eV, has peaks of 5.2 at 5.1 eV and 4.3 at 6.3 eV.", "The index rises by 0.2305 from 656 to 486 nm, for an Abbe number of 5.5, which doesn't count, since the crystal absorbs at or near those wavelengths.", "Sunlight (AM1.5G) offers 5.7 mA/cm² above the band gap of 2.55 eV, of which a film 500 nm thick on a mirror, with no reflection at its front, absorbs 5.0. With only the radiative loss of a perfect absorber with that gap, a film's efficiency would be 10.4%.", "Spin–orbit coupling, which is left out, narrows the least direct gap by 0.68 eV, and may move the onsets by as much. The absorption at 589 nm could then be much stronger. A solar cell's efficiency could be far from this one.", "The remaining notes are on the crystal's structure and ground state.", "Learned potentials relaxed some other structures of this formula and put them higher, and DFT didn't calculate them, so one may still be lower."]}, "run_times": {"this_property": ["HSE06 single point with band energies (14 atoms, 3×3×3 k-mesh, bands at 3 k-points): 18 s on 16 vCPUs (AMD EPYC).", "r²SCAN single point with independent-particle optics (14 atoms, 4×4×4 k-mesh, 127 bands, k·p interpolation between the k-points): 35 s on 4 vCPUs (AMD EPYC).", "r²SCAN single point with independent-particle optics (14 atoms, 4×4×4 k-mesh, 1 k-point for the optics, 25 empty bands): 14 s on 4 vCPUs (Intel Xeon).", "Together these used 8.1 vCPU-minutes."]}}